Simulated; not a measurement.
{"material": "amorphous Al₀.₉La₀.₁O₁.₅ on 4H-SiC", "family": "amorphous insulators on GaN and silicon carbide", "design": {"channel": "4H-SiC", "host": "Al", "guest": "La", "share": 0.1, "nitrogen": 0}, "what": "one cell of amorphous Al₀.₉La₀.₁O₁.₅", "formula": "Al43La5O72", "method": "Quenched from the melt with the learned potential PET-MAD, which also gave the vibrations, and relaxed with its cell in r²SCAN (our DFT code). The gap with vibrations is from one snapshot, so its difference from the gap at rest is noisy. A gap is at Γ. It passes over one filled level for every 20 anions, and up to as many empty ones that are spread over fewer than ten atoms. Our DFT code is version 0.2.0, and VASP is version 6.6.1, in our patched build r10. PET-MAD gives forces in two ways, as the gradient of its energy and by a quicker direct prediction, which needn't agree with it. This cell was quenched with the gradient, and the glasses in the method's own check against measurements with the direct forces. The optical permittivity is from r²SCAN in VASP.", "check_against_measurements": {"summary": "Barriers for holes were compared with 18 photoemission values from three groups, mostly of simple oxides on GaN. A change of insulator within one group's values was 0.63 eV off, against 1.03 eV for predicting no change, but among the metal oxides alone it was hardly better than predicting no change. Barriers for electrons failed the same check (1.6 eV off, no better than no change), and oxynitrides, the interface's own dipole and the other properties are unchecked.", "properties": {"barrier for holes": {"bar": "missed, with an error in a change of 0.63 eV, where 0.5 was allowed and predicting no change gives 1.03", "least_change_taken_as_resolved": "0.65 eV"}}, "failed": {"barrier for electrons": "an error in a change of 1.63 eV, against a bar of 0.50 and 1.60 for predicting no change"}}, "known_limit": "Against 12 measured cases on GaN and SiC, ten of this method's conduction edges were within about 0.8 eV, as often high as low. MgO's was about 3 eV too low, and that of an oxide of Al and Ti 1.5 eV too high. So a change in the barrier for electrons between insulators was no better than predicting none.", "caveats": ["By our own rule, a cell is partly crystallised if its cations' strongest Bragg peak is over half a perfect crystal's. Glassy ones have 0.15 to 0.4 of it, and some lie between.", "The hybrid's gaps of these glasses can miss those of real films by about 2 eV either way. Silica's is 9.9 eV against a measured 8.9 (Afanas'ev and Stesmans, 2000), and MgO's barriers on GaN are 2.3 eV for holes and 0.1 for electrons, against a measured 1.2 and 2.8 (Supardan and colleagues, 2019)."], "quench_ps": 13.8, "partly_crystallised": false, "density_g_cm3": 3.338, "optical_permittivity_zz": 2.777, "gap_ev": {"r2scan": 4.098, "hse06": 5.166, "dielectric_dependent_pbe0": 6.986, "dielectric_dependent_pbe0_with_vibrations": 6.565}, "cations": {"Al": {"anions_around": 4.302, "median_bond_angstrom": 1.787}, "La": {"anions_around": 7.2, "median_bond_angstrom": 2.495}}, "largest_force_left_ev_angstrom": 0.05, "structure_from_learned_potential": {"lattice_angstrom": [[11.442, 0.0, 0.0], [0.0, 11.442, 0.0], [0.0, 0.0, 11.442]], "sites_fractional": [["O", 0.4842, 0.7211, 0.8708], ["O", 0.2951, 0.9069, 0.0749], ["O", 0.3461, 0.3804, 0.3371], ["O", 0.6558, 0.1677, 0.0187], ["Al", 0.771, 0.189, 0.6619], ["O", 0.3412, 0.6566, 0.1394], ["Al", 0.5614, 0.4354, 0.6484], ["O", 0.6947, 0.0614, 0.6084], ["Al", 0.9662, 0.5759, 0.0788], ["O", 0.1925, 0.4645, 0.7526], ["O", 0.5903, 0.5747, 0.7158], ["O", 0.8599, 0.6687, 0.671], ["Al", 0.5666, 0.0603, 0.5278], ["O", 0.5713, 0.9691, 0.4088], ["Al", 0.7121, 0.6754, 0.7077], ["O", 0.704, 0.3277, 0.6105], ["Al", 0.9538, 0.5463, 0.6596], ["Al", 0.369, 0.8198, 0.9422], ["Al", 0.6427, 0.0897, 0.885], ["Al", 0.0804, 0.3789, 0.4589], ["Al", 0.4343, 0.9297, 0.1433], ["O", 0.0704, 0.652, 0.6596], ["Al", 0.8101, 0.2004, 0.3144], ["Al", 0.7987, 0.4176, 0.5133], ["O", 0.7142, 0.7141, 0.8589], ["Al", 0.3197, 0.7327, 0.2743], ["Al", 0.6172, 0.8118, 0.9382], ["O", 0.0905, 0.8849, 0.7631], ["Al", 0.3117, 0.4151, 0.8225], ["O", 0.6422, 0.9429, 0.8364], ["O", 0.7642, 0.1458, 0.8071], ["Al", 0.5766, 0.8277, 0.3408], ["O", 0.7179, 0.444, 0.1324], ["O", 0.8728, 0.9059, 0.7159], ["O", 0.2779, 0.0416, 0.4302], ["O", 0.4643, 0.999, 0.6285], ["Al", 0.9696, 0.7791, 0.7254], ["Al", 0.2506, 0.5983, 0.0278], ["O", 0.2985, 0.2889, 0.9095], ["O", 0.2425, 0.7313, 0.9215], ["O", 0.6562, 0.8043, 0.6442], ["O", 0.9615, 0.7399, 0.8769], ["Al", 0.8308, 0.7121, 0.9607], ["Al", 0.0931, 0.7649, 0.953], ["O", 0.2048, 0.8071, 0.3366], ["O", 0.8792, 0.7065, 0.1156], ["O", 0.4386, 0.8311, 0.2645], ["O", 0.1534, 0.2535, 0.1128], ["O", 0.2289, 0.4723, 0.1307], ["O", 0.191, 0.4717, 0.5107], ["O", 0.8471, 0.2531, 0.176], ["Al", 0.2249, 0.9265, 0.7148], ["Al", 0.9678, 0.3801, 0.8878], ["O", 0.4678, 0.178, 0.5009], ["O", 0.2574, 0.8619, 0.5819], ["O", 0.8873, 0.0734, 0.0102], ["O", 0.6391, 0.6847, 0.0992], ["O", 0.9212, 0.4441, 0.761], ["O", 0.769, 0.8564, 0.0184], ["La", 0.5396, 0.3371, 0.3562], ["Al", 0.7473, 0.7842, 0.1764], ["Al", 0.897, 0.9327, 0.0711], ["La", 0.9819, 0.0646, 0.8219], ["O", 0.8281, 0.3275, 0.9501], ["Al", 0.7474, 0.4544, 0.979], ["O", 0.3461, 0.598, 0.3485], ["Al", 0.8063, 0.2004, 0.0343], ["O", 0.4801, 0.4395, 0.5201], ["O", 0.7145, 0.742, 0.3266], ["O", 0.336, 0.6066, 0.5991], ["O", 0.9173, 0.1148, 0.3715], ["O", 0.537, 0.7236, 0.4537], ["O", 0.4998, 0.1378, 0.8472], ["O", 0.3473, 0.9115, 0.8132], ["La", 0.45, 0.7673, 0.6286], ["O", 0.9558, 0.4868, 0.2047], ["Al", 0.6014, 0.5482, 0.16], ["Al", 0.3468, 0.5015, 0.2231], ["Al", 0.342, 0.5039, 0.4709], ["Al", 0.8339, 0.4038, 0.2233], ["O", 0.4991, 0.8847, 0.0108], ["O", 0.1123, 0.03, 0.217], ["O", 0.0938, 0.3545, 0.3081], ["Al", 0.9923, 0.9885, 0.3054], ["Al", 0.3486, 0.0894, 0.5524], ["O", 0.603, 0.4745, 0.9382], ["Al", 0.0955, 0.3951, 0.1544], ["O", 0.1688, 0.0734, 0.953], ["Al", 0.0031, 0.1201, 0.503], ["O", 0.6654, 0.1625, 0.3177], ["O", 0.4611, 0.4048, 0.7675], ["O", 0.9508, 0.448, 0.5287], ["Al", 0.1955, 0.5635, 0.6406], ["Al", 0.5911, 0.041, 0.2684], ["O", 0.7971, 0.3502, 0.37], ["Al", 0.1682, 0.2254, 0.963], ["O", 0.4787, 0.4475, 0.1537], ["O", 0.9158, 0.1575, 0.6217], ["La", 0.4852, 0.3054, 0.99], ["O", 0.0435, 0.8939, 0.0253], ["O", 0.3611, 0.5222, 0.9272], ["La", 0.2266, 0.198, 0.297], ["O", 0.6124, 0.5279, 0.313], ["Al", 0.199, 0.9082, 0.4453], ["O", 0.4596, 0.0746, 0.1962], ["O", 0.8842, 0.9218, 0.2224], ["O", 0.8537, 0.5575, 0.9646], ["Al", 0.6542, 0.6303, 0.4158], ["O", 0.0486, 0.251, 0.869], ["Al", 0.7237, 0.9289, 0.7012], ["Al", 0.5028, 0.5633, 0.8574], ["O", 0.1001, 0.6487, 0.0532], ["O", 0.1096, 0.2276, 0.4892], ["O", 0.6402, 0.9097, 0.2093], ["Al", 0.4098, 0.0466, 0.7704], ["O", 0.0536, 0.9741, 0.454], ["O", 0.2727, 0.0819, 0.6909], ["O", 0.0367, 0.4374, 0.0123], ["O", 0.719, 0.5459, 0.5252], ["Al", 0.1612, 0.9836, 0.0768]]}, "structure_after_r2scan": {"lattice_angstrom": [[11.441, 0.237, 0.221], [0.237, 11.379, -0.127], [0.221, -0.127, 11.499]], "sites_fractional": [["O", 0.484, 0.7216, 0.871], ["O", 0.2991, 0.9113, 0.0793], ["O", 0.3472, 0.3802, 0.3383], ["O", 0.6511, 0.1747, 0.0179], ["Al", 0.7666, 0.1901, 0.6584], ["O", 0.3366, 0.655, 0.1438], ["Al", 0.5619, 0.4338, 0.6457], ["O", 0.6954, 0.0609, 0.6045], ["Al", 0.9653, 0.5706, 0.0779], ["O", 0.1958, 0.4708, 0.7589], ["O", 0.5914, 0.5723, 0.7155], ["O", 0.8616, 0.6663, 0.6733], ["Al", 0.5653, 0.0606, 0.5316], ["O", 0.5711, 0.9709, 0.4094], ["Al", 0.7122, 0.6707, 0.7034], ["O", 0.7031, 0.3319, 0.6057], ["Al", 0.9575, 0.5429, 0.6584], ["Al", 0.3689, 0.8249, 0.9454], ["Al", 0.6399, 0.0924, 0.8847], ["Al", 0.0866, 0.3802, 0.4572], ["Al", 0.4384, 0.9304, 0.1469], ["O", 0.0701, 0.6516, 0.6588], ["Al", 0.8119, 0.1979, 0.3098], ["Al", 0.8001, 0.4208, 0.5085], ["O", 0.7151, 0.7094, 0.8572], ["Al", 0.3181, 0.734, 0.2778], ["Al", 0.6192, 0.8183, 0.9294], ["O", 0.0894, 0.8839, 0.7676], ["Al", 0.3146, 0.4153, 0.8221], ["O", 0.648, 0.9444, 0.8339], ["O", 0.7549, 0.1508, 0.8022], ["Al", 0.5689, 0.8284, 0.3422], ["O", 0.72, 0.4412, 0.1285], ["O", 0.8749, 0.9049, 0.7083], ["O", 0.2809, 0.0398, 0.4361], ["O", 0.4639, 0.0017, 0.6329], ["Al", 0.971, 0.777, 0.7244], ["Al", 0.251, 0.5998, 0.0315], ["O", 0.2991, 0.2872, 0.9026], ["O", 0.2449, 0.7357, 0.9294], ["O", 0.6566, 0.8023, 0.6443], ["O", 0.9617, 0.7409, 0.876], ["Al", 0.8309, 0.7083, 0.9566], ["Al", 0.0913, 0.7632, 0.9514], ["O", 0.2, 0.8094, 0.3421], ["O", 0.8742, 0.7048, 0.1135], ["O", 0.4339, 0.8315, 0.2667], ["O", 0.1678, 0.2478, 0.1083], ["O", 0.2302, 0.472, 0.1322], ["O", 0.1933, 0.4702, 0.5148], ["O", 0.8477, 0.25, 0.1719], ["Al", 0.2234, 0.9311, 0.7229], ["Al", 0.9731, 0.3788, 0.887], ["O", 0.4643, 0.1792, 0.5052], ["O", 0.2584, 0.8666, 0.5871], ["O", 0.8766, 0.0675, 0.0023], ["O", 0.6331, 0.677, 0.1023], ["O", 0.9323, 0.441, 0.7596], ["O", 0.7642, 0.8532, 0.0192], ["La", 0.5408, 0.3354, 0.3546], ["Al", 0.7333, 0.7751, 0.1691], ["Al", 0.8914, 0.9314, 0.0735], ["La", 0.9751, 0.0679, 0.8166], ["O", 0.8334, 0.3234, 0.9462], ["Al", 0.7484, 0.4532, 0.9757], ["O", 0.3452, 0.5992, 0.3509], ["Al", 0.8017, 0.202, 0.0326], ["O", 0.483, 0.4414, 0.5191], ["O", 0.7085, 0.7422, 0.3216], ["O", 0.3351, 0.6081, 0.5996], ["O", 0.9234, 0.1259, 0.3741], ["O", 0.5323, 0.7272, 0.4552], ["O", 0.4946, 0.1353, 0.8534], ["O", 0.3474, 0.9126, 0.8149], ["La", 0.4486, 0.7661, 0.6366], ["O", 0.9534, 0.4846, 0.2047], ["Al", 0.6001, 0.5443, 0.1648], ["Al", 0.343, 0.5012, 0.226], ["Al", 0.3431, 0.5043, 0.4708], ["Al", 0.8328, 0.4027, 0.2211], ["O", 0.5002, 0.8887, 0.0084], ["O", 0.115, 0.0331, 0.2169], ["O", 0.1015, 0.3552, 0.3067], ["Al", 0.9959, 0.9928, 0.3065], ["Al", 0.3459, 0.0917, 0.5575], ["O", 0.6045, 0.4713, 0.936], ["Al", 0.1015, 0.3902, 0.1538], ["O", 0.17, 0.0655, 0.9475], ["Al", 0.0058, 0.1276, 0.5023], ["O", 0.6687, 0.159, 0.3142], ["O", 0.4638, 0.4038, 0.7648], ["O", 0.951, 0.4475, 0.5255], ["Al", 0.198, 0.5631, 0.6445], ["Al", 0.5885, 0.0418, 0.2714], ["O", 0.7951, 0.3502, 0.3671], ["Al", 0.1721, 0.2191, 0.9566], ["O", 0.4809, 0.4459, 0.1588], ["O", 0.9146, 0.1614, 0.6227], ["La", 0.4785, 0.3098, 0.9923], ["O", 0.0428, 0.892, 0.0315], ["O", 0.3631, 0.5203, 0.9297], ["La", 0.235, 0.1891, 0.2941], ["O", 0.617, 0.5254, 0.3152], ["Al", 0.1998, 0.9106, 0.4527], ["O", 0.4545, 0.0781, 0.2059], ["O", 0.8841, 0.9421, 0.2241], ["O", 0.8571, 0.5522, 0.9634], ["Al", 0.6544, 0.6325, 0.4146], ["O", 0.0547, 0.2459, 0.8646], ["Al", 0.7259, 0.9272, 0.694], ["Al", 0.5051, 0.5627, 0.8585], ["O", 0.0962, 0.6428, 0.0456], ["O", 0.1141, 0.2294, 0.4889], ["O", 0.6285, 0.9072, 0.2045], ["Al", 0.4037, 0.0504, 0.7756], ["O", 0.0543, 0.9791, 0.4549], ["O", 0.268, 0.0856, 0.6977], ["O", 0.0403, 0.428, 0.0137], ["O", 0.723, 0.5548, 0.5238], ["Al", 0.1593, 0.9829, 0.0744]]}, "run_times": ["r²SCAN and HSE06 on the channel's crystal in our DFT code (8 atoms): 8 s on 16 vCPUs (Intel Xeon).", "melt and quench of the insulator on the channel with PET-MAD, 10 runs (290 atoms): 788 to 1,749 s each on 16 vCPUs (AMD EPYC, Intel Xeon).", "r²SCAN relaxation of the stack in our DFT code, 10 runs (386 atoms): 160 to 285 s each on 16 vCPUs (AMD EPYC, Intel Xeon).", "melt, quench and vibrations of the glass with PET-MAD, on its energy's gradient, 6 runs (120 atoms): 4,517 to 4,738 s each on 4 vCPUs (AMD EPYC).", "r²SCAN relaxation of the glass in our DFT code, 6 runs (120 atoms): 116 to 325 s each on 16 vCPUs (AMD EPYC, Intel Xeon).", "levels of the glass in our DFT code, once with HSE06 and twice with dielectric-dependent PBE0, 6 runs (120 atoms): 191 to 395 s each on 16 vCPUs (AMD EPYC, Intel Xeon)."]}